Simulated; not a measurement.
{"series": "SiCl3CH2CHCH2* → SiCl2CH2CHCH2* + Cl*, on the clean faces of conductors", "what_changes": "the face", "about": "These values are gathered from the members' own records, and the series may have further members that aren't given here. A pair of members is compared in the methods that have both. The methods disagree on it if two put it in opposite orders, each by more than any stated margin, and it's otherwise too close to tell if one is within that margin. Signs are counted likewise. A percentage is null where the mean size is within the margin. Agreement between methods doesn't show that they're right.", "quantities": [{"quantity": "the reaction's energy, in eV", "methods_and_checks": ["Plane-wave PAW DFT. rev-vdW-DF2 made the structures and vibrations, from starts that learned potentials proposed, and r²SCAN+rVV10, optB88-vdW and RPBE are single points on those structures. optB88-vdW is close kin to rev-vdW-DF2, so their agreement shows little, and RPBE has no dispersion, so it binds large fragments too weakly. A star marks what is adsorbed. Each fragment is alone in its cell on a clean face, where a film that grows is crowded and rough. Energies are electronic, with no zero-point energy unless they say so. Against 9 binding energies of H, O and small molecules on Ru, Rh and Ir, derived from measurements, the mean absolute error was 0.33 eV (29% of the mean size) in rev-vdW-DF2, 0.49 (43%) in r²SCAN+rVV10, 0.33 (29%) in optB88-vdW and 0.29 (25%) in RPBE. In rev-vdW-DF2, all of them were too strong. RPBE's error is mostly that of NH₃ and two alkanes, which it binds too weakly or not at all. In rev-vdW-DF2, 7 differences between them of over 0.2 eV (0.61 on average) were 25% off, and 100% had the right sign. So rev-vdW-DF2 missed our pass mark (0.2 eV and 25%, with differences under 50% off and 85% right in sign). Trends between faces are barely tested. No measured case had a halogen, a precursor or a large ligand, or was on Mo or a compound."], "members": [{"member": "CoSi(100)", "note": "SiCl3CH2CHCH2* is taken as it lands from the gas, with no full bond from its Si to the slab. A form with one may be much lower, and may be the one in which it lands on another face. ", "rev-vdW-DF2": -1.09, "r²SCAN+rVV10": -1.12, "optB88-vdW": -1.07, "RPBE": -1.03}, {"member": "CoSi₂(110)", "note": "SiCl3CH2CHCH2* is taken as it lands from the gas, with no full bond from its Si to the slab. A form with one may be much lower, and may be the one in which it lands on another face.", "rev-vdW-DF2": -0.99, "r²SCAN+rVV10": -1.07, "optB88-vdW": -0.9, "RPBE": -0.68}, {"member": "CoSi₂(111)", "note": "SiCl3CH2CHCH2* is taken as it lands from the gas, with no full bond from its Si to the slab. A form with one may be much lower, and may be the one in which it lands on another face.", "rev-vdW-DF2": -0.95, "r²SCAN+rVV10": -1.23, "optB88-vdW": -0.69, "RPBE": -0.58}, {"member": "IrSi(011)", "note": "SiCl3CH2CHCH2* is taken as it lands from the gas, with no full bond from its Si to the slab. A form with one may be much lower, and may be the one in which it lands on another face.", "rev-vdW-DF2": -1.56, "r²SCAN+rVV10": -1.75, "optB88-vdW": -1.48, "RPBE": -1.25}, {"member": "MnP-type RhSi(011)", "note": "SiCl3CH2CHCH2* is taken as it lands from the gas, with no full bond from its Si to the slab. A form with one may be much lower, and may be the one in which it lands on another face.", "rev-vdW-DF2": -1.33, "r²SCAN+rVV10": -1.42, "optB88-vdW": -1.14, "RPBE": -0.87}, {"member": "NiSi(010)", "note": "SiCl3CH2CHCH2* is taken as it lands from the gas, with no full bond from its Si to the slab. A form with one may be much lower, and may be the one in which it lands on another face.", "rev-vdW-DF2": -1.07, "r²SCAN+rVV10": -1.27, "optB88-vdW": -1.02, "RPBE": -0.73}, {"member": "NiSi(111)", "note": "SiCl3CH2CHCH2* is taken as it lands from the gas, with no full bond from its Si to the slab. A form with one may be much lower, and may be the one in which it lands on another face.", "rev-vdW-DF2": -1.2, "r²SCAN+rVV10": -1.3, "optB88-vdW": -1.12, "RPBE": -0.91}, {"member": "NiSi₂(111)", "note": "SiCl3CH2CHCH2* is taken as it lands from the gas, with no full bond from its Si to the slab. A form with one may be much lower, and may be the one in which it lands on another face.", "rev-vdW-DF2": -0.85, "r²SCAN+rVV10": -0.95, "optB88-vdW": -0.86, "RPBE": -0.69}, {"member": "PtSi(011)", "note": "SiCl3CH2CHCH2* is taken as it lands from the gas, with no full bond from its Si to the slab. A form with one may be much lower, and may be the one in which it lands on another face.", "rev-vdW-DF2": -1.04, "r²SCAN+rVV10": -1.19, "optB88-vdW": -0.93, "RPBE": -0.64}, {"member": "δ-Ni₂Si(100)", "note": "SiCl3CH2CHCH2* is taken as it lands from the gas, with no full bond from its Si to the slab. A form with one may be much lower, and may be the one in which it lands on another face.", "rev-vdW-DF2": -1.22, "r²SCAN+rVV10": -1.32, "optB88-vdW": -1.11, "RPBE": -0.92}], "agreement": {"margin": 0.05, "all methods but RPBE": {"on_each_member's_sign": {"agree": 10, "disagree": 0}, "on_each_pair's_order": {"agree": 27, "disagree": 4, "too_close_to_tell": 14}}, "all methods": {"on_each_member's_sign": {"agree": 10, "disagree": 0}, "on_each_pair's_order": {"agree": 23, "disagree": 8, "too_close_to_tell": 14}}, "r²SCAN+rVV10 against rev-vdW-DF2": {"on_each_member's_sign": {"agree": 10, "disagree": 0}, "on_each_pair's_order": {"agree": 33, "disagree": 1, "too_close_to_tell": 11}, "mean_difference": -0.132, "mean_absolute_difference_as_percent_of_the_mean_size": 11.7, "mean_absolute_difference_in_changes_between_members_as_percent_of_their_mean_size": 35.0}, "optB88-vdW against rev-vdW-DF2": {"on_each_member's_sign": {"agree": 10, "disagree": 0}, "on_each_pair's_order": {"agree": 33, "disagree": 1, "too_close_to_tell": 11}, "mean_difference": 0.098, "mean_absolute_difference_as_percent_of_the_mean_size": 8.8, "mean_absolute_difference_in_changes_between_members_as_percent_of_their_mean_size": 37.6}, "RPBE against rev-vdW-DF2": {"on_each_member's_sign": {"agree": 10, "disagree": 0}, "on_each_pair's_order": {"agree": 29, "disagree": 4, "too_close_to_tell": 12}, "mean_difference": 0.3, "mean_absolute_difference_as_percent_of_the_mean_size": 26.5, "mean_absolute_difference_in_changes_between_members_as_percent_of_their_mean_size": 54.2}}}, {"quantity": "the barrier, as the rise from the reactants to the highest of them, the top and the products, in eV", "methods_and_checks": ["Plane-wave PAW DFT. rev-vdW-DF2 made the structures and vibrations, from starts that learned potentials proposed, and r²SCAN+rVV10, optB88-vdW and RPBE are single points on those structures. optB88-vdW is close kin to rev-vdW-DF2, so their agreement shows little, and RPBE has no dispersion, so it binds large fragments too weakly. A star marks what is adsorbed. Each fragment is alone in its cell on a clean face, where a film that grows is crowded and rough. Energies are electronic, with no zero-point energy unless they say so. Against 15 barriers of small molecules on Ru, Rh, Ir and NiAl, derived from measurements (three are those of functionals that match molecular beams, one of them RPBE), the mean absolute error was 0.41 eV (46% of the mean size) in rev-vdW-DF2, 0.50 (55%) in r²SCAN+rVV10, 0.35 (39%) in optB88-vdW and 0.16 (18%) in RPBE. On average rev-vdW-DF2 put the 7 from the gas 0.56 eV (77%) too low, the 5 splittings on the surface 0.29 eV (31%) too low and the 3 recombinations 0.28 eV (22%) too high. In rev-vdW-DF2, 29 differences between them of over 0.2 eV (0.87 on average) were 58% off, and 86% had the right sign. So rev-vdW-DF2 missed our pass mark (0.2 eV and 25%, with differences under 50% off and 85% right in sign). RPBE met it. Trends between faces are barely tested. No measured case had a halogen, a precursor or a large ligand, or was on Mo or a silicide."], "members": [{"member": "CoSi(100)", "note": "The reactants are still whole on both sides of this saddle, so it only changes how they're bound. SiCl3CH2CHCH2* is taken as it lands from the gas, with no full bond from its Si to the slab. A form with one may be much lower, and may be the one in which it lands on another face. ", "rev-vdW-DF2": 0.24, "r²SCAN+rVV10": 0.27, "optB88-vdW": 0.3, "RPBE": 0.45}, {"member": "CoSi₂(110)", "note": "SiCl3CH2CHCH2* is taken as it lands from the gas, with no full bond from its Si to the slab. A form with one may be much lower, and may be the one in which it lands on another face.", "rev-vdW-DF2": 0.55, "r²SCAN+rVV10": 0.63, "optB88-vdW": 0.58, "RPBE": 0.71}, {"member": "CoSi₂(111)", "note": "SiCl3CH2CHCH2* is taken as it lands from the gas, with no full bond from its Si to the slab. A form with one may be much lower, and may be the one in which it lands on another face.", "rev-vdW-DF2": 0.95, "r²SCAN+rVV10": 1.06, "optB88-vdW": 1.01, "RPBE": 1.22}, {"member": "IrSi(011)", "note": "SiCl3CH2CHCH2* is taken as it lands from the gas, with no full bond from its Si to the slab. A form with one may be much lower, and may be the one in which it lands on another face.", "rev-vdW-DF2": 0.81, "r²SCAN+rVV10": 0.75, "optB88-vdW": 0.98, "RPBE": 1.28}, {"member": "MnP-type RhSi(011)", "note": "SiCl3CH2CHCH2* is taken as it lands from the gas, with no full bond from its Si to the slab. A form with one may be much lower, and may be the one in which it lands on another face.", "rev-vdW-DF2": 0.94, "r²SCAN+rVV10": 1.05, "optB88-vdW": 0.98, "RPBE": 1.11}, {"member": "NiSi(010)", "note": "The saddle's mode hardly changes the reacting Si–Cl distance, so it's mainly another motion, such as a turn, a slide or an approach to the slab. SiCl3CH2CHCH2* is taken as it lands from the gas, with no full bond from its Si to the slab. A form with one may be much lower, and may be the one in which it lands on another face.", "rev-vdW-DF2": 0.47, "r²SCAN+rVV10": 0.52, "optB88-vdW": 0.52, "RPBE": 0.78}, {"member": "NiSi(111)", "note": "SiCl3CH2CHCH2* is taken as it lands from the gas, with no full bond from its Si to the slab. A form with one may be much lower, and may be the one in which it lands on another face.", "rev-vdW-DF2": 0.75, "r²SCAN+rVV10": 0.79, "optB88-vdW": 0.83, "RPBE": 1.11}, {"member": "NiSi₂(111)", "note": "SiCl3CH2CHCH2* is taken as it lands from the gas, with no full bond from its Si to the slab. A form with one may be much lower, and may be the one in which it lands on another face.", "rev-vdW-DF2": 0.96, "r²SCAN+rVV10": 1.08, "optB88-vdW": 1.0, "RPBE": 1.3}, {"member": "PtSi(011)", "note": "SiCl3CH2CHCH2* is taken as it lands from the gas, with no full bond from its Si to the slab. A form with one may be much lower, and may be the one in which it lands on another face.", "rev-vdW-DF2": 0.93, "r²SCAN+rVV10": 0.96, "optB88-vdW": 0.97, "RPBE": 1.15}, {"member": "δ-Ni₂Si(100)", "note": "SiCl3CH2CHCH2* is taken as it lands from the gas, with no full bond from its Si to the slab. A form with one may be much lower, and may be the one in which it lands on another face.", "rev-vdW-DF2": 0.35, "r²SCAN+rVV10": 0.41, "optB88-vdW": 0.39, "RPBE": 0.54}], "agreement": {"margin": 0.05, "all methods but RPBE": {"on_each_member's_sign": {"agree": 10, "disagree": 0}, "on_each_pair's_order": {"agree": 34, "disagree": 0, "too_close_to_tell": 11}}, "all methods": {"on_each_member's_sign": {"agree": 10, "disagree": 0}, "on_each_pair's_order": {"agree": 31, "disagree": 4, "too_close_to_tell": 10}}, "r²SCAN+rVV10 against rev-vdW-DF2": {"on_each_member's_sign": {"agree": 10, "disagree": 0}, "on_each_pair's_order": {"agree": 38, "disagree": 0, "too_close_to_tell": 7}, "mean_difference": 0.057, "mean_absolute_difference_as_percent_of_the_mean_size": 9.9, "mean_absolute_difference_in_changes_between_members_as_percent_of_their_mean_size": 19.0}, "optB88-vdW against rev-vdW-DF2": {"on_each_member's_sign": {"agree": 10, "disagree": 0}, "on_each_pair's_order": {"agree": 35, "disagree": 0, "too_close_to_tell": 10}, "mean_difference": 0.061, "mean_absolute_difference_as_percent_of_the_mean_size": 8.8, "mean_absolute_difference_in_changes_between_members_as_percent_of_their_mean_size": 12.0}, "RPBE against rev-vdW-DF2": {"on_each_member's_sign": {"agree": 10, "disagree": 0}, "on_each_pair's_order": {"agree": 32, "disagree": 4, "too_close_to_tell": 9}, "mean_difference": 0.27, "mean_absolute_difference_as_percent_of_the_mean_size": 38.8, "mean_absolute_difference_in_changes_between_members_as_percent_of_their_mean_size": 36.7}}}]}